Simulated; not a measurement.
{"formula": "TiCoPdSn", "space_group": "F-43m", "property": "magnetic ground state among collinear orders", "method": {"name": "r²SCAN", "program": "dft", "known_error": "On metals of V to Ni other than oxides and halides in our tests, it told rightly whether a magnet has a net moment or is an antiferromagnet in 82 of 96, made strong magnets' net moments 14% too large on average, and gave moments to 13 of 22 that have no magnetic order. Its competing phases and elements may have used any of our builds. Put on one zero, their energies agreed within 0.13 meV per atom in nine of ten, but about one magnetic run in fifty ended in another state."}, "notes": ["The moments are spins alone, and a site's is that within a sphere whose radius is about 0.4 of its atom's shortest bond.", "The values with spin–orbit coupling rest on a further run, with no atom moved and the spins started along c. All the others leave it out.", "r²SCAN puts the magnetic metals Cr, Fe and Co too low in energy beside many of their compounds, so one that has been made can seem unstable, most of all where that element is among its competing phases.", "Plain r²SCAN's moments in the antiferromagnetic metals that we tested were about right where the measured ones are large, but 1 to 2 μB too high where those are about 2 μB or less. Plain r²SCAN also gives moments, small or large, to many metals that have no magnetic order."], "caution": "Some of these results are doubtful; see the notes after them.", "structure": {"cell": {"a": 6.285}, "sites": [["Ti", "4a", 0, 0, 0], ["Co", "4c", 0.25, 0.25, 0.25], ["Pd", "4d", 0.75, 0.75, 0.75], ["Sn", "4b", 0.5, 0.5, 0.5]], "relaxed_in": "r²SCAN", "starting_structure": "a calculated one from the Alexandria database"}, "values": {"magnetic_order": "antiferromagnetic", "kind_of_order_is_decided_in_this_method": true, "net_moment_μB_per_formula_unit": 0.0, "site_moments_μB": {"Co": [1.64, -1.64]}, "with_spin_orbit": {"sizes_of_spin_moments_μB": {"Co": 1.64}}, "without_it_on_the_same_k_points": {"sizes_of_spin_moments_μB": {"Co": 1.64}}, "list_of_orders": [{"order": "the ground state's order (spins opposed in half of the Co–Co pairs at 4.45 Å and all at 6.29 Å)", "energy_meV_per_magnetic_atom": -43}, {"order": "spins opposed in 2/3 of the Co–Co pairs at 4.45 Å and 1/3 at 6.29 Å", "energy_meV_per_magnetic_atom": -29}, {"order": "spins opposed in 2/3 of the Co–Co pairs at 4.45 Å and none at 6.29 Å", "energy_meV_per_magnetic_atom": -15.9}, {"order": "parallel spins", "energy_meV_per_magnetic_atom": 0}]}, "ground_state": {"method": "r²SCAN", "program": "dft", "energy_above_hull_meV_per_atom": 97}, "notes_on_the_results": {"notes": ["By their coarse meshes of k-points, the list's energies can be several meV off.", "Spins are opposed in half of the Co–Co pairs at 4.44 Å and in all at 6.28 Å. The spins form alternating (111) layers, 3.6 Å apart.", "This is the lowest state found from five collinear starts. The list's distances and energies, per Co, are from rougher runs with fewer k-points, on the structure relaxed from parallel spins. With the two compared states relaxed and with the full k-points, this state lies 43 meV per Co below parallel spins. The list leaves out the state without moments, which lies at +331.", "In its magnetic order, a distortion shifts atoms by up to 0.01 Å, which is averaged out in the structure that is given."]}}